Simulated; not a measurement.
{"series": "The ions of SiMe₄₋ₙ(OEt)ₙ, in the gas", "what_changes": "the number of Me ligands that OEt replaces, n", "about": "These values are gathered from the members' own records, and the series may have further members that aren't given here. A pair of members is compared in the methods that have both. The methods disagree on it if two put it in opposite orders, each by more than any stated margin, and it's otherwise too close to tell if one is within that margin. Signs are counted likewise. A percentage is null where the mean size is within the margin. Agreement between methods doesn't show that they're right.", "quantities": [{"quantity": "the vertical ionisation energy, in eV", "methods_and_checks": ["Single points in PySCF, in a triple-zeta basis with diffuse functions (quadruple zeta for CCSD(T)), on ωB97X-D3(BJ) structures, with a shared spin–orbit shift and, unless the value is vertical, zero-point energy. A member may never have been made. The check that follows covers only the members that are marked as within it. On 58 measured vertical ionisation energies of main-group molecules (all closed-shell, and mostly halides, hydrides and organics), ωB97M-V is off by a mean of 0.14 eV (1.3%), which passes the limit of 3% that was set beforehand, as do its trends."], "members": [{"member": "SiMe4", "ωB97M-V": 10.4, "PBE0-D3(BJ)": 10.12, "r²SCAN-D4": 9.9, "B2GP-PLYP-D3(BJ)": 10.42, "CCSD(T)": 10.64}, {"member": "SiMe3(OEt)", "ωB97M-V": 9.69, "PBE0-D3(BJ)": 9.36, "r²SCAN-D4": 9.13, "B2GP-PLYP-D3(BJ)": 9.85, "CCSD(T)": 9.92}, {"member": "SiMe2(OEt)2", "ωB97M-V": 9.9, "PBE0-D3(BJ)": 9.46, "r²SCAN-D4": 9.12, "B2GP-PLYP-D3(BJ)": 10.1}, {"member": "SiMe(OEt)3", "ωB97M-V": 9.94, "PBE0-D3(BJ)": 9.42, "r²SCAN-D4": 9.0, "B2GP-PLYP-D3(BJ)": 9.85}, {"member": "Si(OEt)4", "ωB97M-V": 10.04, "PBE0-D3(BJ)": 9.45, "r²SCAN-D4": 8.97, "B2GP-PLYP-D3(BJ)": 9.95}], "agreement": {"margin": 0.05, "all methods": {"on_each_member's_sign": {"agree": 5, "disagree": 0}, "on_each_pair's_order": {"agree": 4, "disagree": 3, "too_close_to_tell": 3}}, "PBE0-D3(BJ) against ωB97M-V": {"on_each_member's_sign": {"agree": 5, "disagree": 0}, "on_each_pair's_order": {"agree": 7, "disagree": 0, "too_close_to_tell": 3}, "mean_difference": -0.432, "mean_absolute_difference_as_percent_of_the_mean_size": 4.3, "mean_absolute_difference_in_changes_between_members_as_percent_of_their_mean_size": 51.9}, "r²SCAN-D4 against ωB97M-V": {"on_each_member's_sign": {"agree": 5, "disagree": 0}, "on_each_pair's_order": {"agree": 4, "disagree": 3, "too_close_to_tell": 3}, "mean_difference": -0.77, "mean_absolute_difference_as_percent_of_the_mean_size": 7.7, "mean_absolute_difference_in_changes_between_members_as_percent_of_their_mean_size": 97.4}, "B2GP-PLYP-D3(BJ) against ωB97M-V": {"on_each_member's_sign": {"agree": 5, "disagree": 0}, "on_each_pair's_order": {"agree": 7, "disagree": 1, "too_close_to_tell": 2}, "mean_difference": 0.04, "mean_absolute_difference_as_percent_of_the_mean_size": 1.1, "mean_absolute_difference_in_changes_between_members_as_percent_of_their_mean_size": 53.2}, "CCSD(T) against ωB97M-V": {"on_each_member's_sign": {"agree": 2, "disagree": 0}, "on_each_pair's_order": {"agree": 1, "disagree": 0}, "mean_difference": 0.235, "mean_absolute_difference_as_percent_of_the_mean_size": 2.3, "mean_absolute_difference_in_changes_between_members_as_percent_of_their_mean_size": 1.4}}}, {"quantity": "the adiabatic ionisation energy, in eV", "methods_and_checks": ["Single points in PySCF, in a triple-zeta basis with diffuse functions (quadruple zeta for CCSD(T)), on ωB97X-D3(BJ) structures, with a shared spin–orbit shift and, unless the value is vertical, zero-point energy. A member may never have been made. Each ion has the lowest form that any start reached. Other isomers weren't searched for, and may lie lower. The check that follows covers only the members that are marked as within it. On 34 measured adiabatic ionisation energies of main-group molecules (mostly small hydrides, halides and alkyls, and none of Ga, In, Sn or Zn), ωB97M-V is off by a mean of 0.16 eV (1.6%), which passes the limit of 3% that was set beforehand, as do its trends."], "members": [{"member": "SiMe4", "ωB97M-V": 9.32, "PBE0-D3(BJ)": 9.18, "r²SCAN-D4": 9.07, "B2GP-PLYP-D3(BJ)": 9.29, "CCSD(T)": 9.43}, {"member": "SiMe3(OEt)", "ωB97M-V": 9.14, "PBE0-D3(BJ)": 8.95, "r²SCAN-D4": 8.8, "B2GP-PLYP-D3(BJ)": 9.1, "CCSD(T)": 9.24}, {"member": "SiMe2(OEt)2", "ωB97M-V": 9.15, "PBE0-D3(BJ)": 8.95, "r²SCAN-D4": 8.77, "B2GP-PLYP-D3(BJ)": 9.09, "CCSD(T)": 9.23}, {"member": "SiMe(OEt)3", "ωB97M-V": 9.25, "PBE0-D3(BJ)": 8.99, "r²SCAN-D4": 8.76, "B2GP-PLYP-D3(BJ)": 9.36}, {"member": "Si(OEt)4", "ωB97M-V": 9.3, "PBE0-D3(BJ)": 9.07, "r²SCAN-D4": 8.8, "B2GP-PLYP-D3(BJ)": 9.36}], "agreement": {"margin": 0.05, "all methods": {"on_each_member's_sign": {"agree": 5, "disagree": 0}, "on_each_pair's_order": {"agree": 2, "disagree": 2, "too_close_to_tell": 6}}, "PBE0-D3(BJ) against ωB97M-V": {"on_each_member's_sign": {"agree": 5, "disagree": 0}, "on_each_pair's_order": {"agree": 5, "disagree": 0, "too_close_to_tell": 5}, "mean_difference": -0.204, "mean_absolute_difference_as_percent_of_the_mean_size": 2.2, "mean_absolute_difference_in_changes_between_members_as_percent_of_their_mean_size": 54.9}, "r²SCAN-D4 against ωB97M-V": {"on_each_member's_sign": {"agree": 5, "disagree": 0}, "on_each_pair's_order": {"agree": 3, "disagree": 0, "too_close_to_tell": 7}, "mean_difference": -0.392, "mean_absolute_difference_as_percent_of_the_mean_size": 4.2, "mean_absolute_difference_in_changes_between_members_as_percent_of_their_mean_size": 127.5}, "B2GP-PLYP-D3(BJ) against ωB97M-V": {"on_each_member's_sign": {"agree": 5, "disagree": 0}, "on_each_pair's_order": {"agree": 6, "disagree": 1, "too_close_to_tell": 3}, "mean_difference": 0.008, "mean_absolute_difference_as_percent_of_the_mean_size": 0.6, "mean_absolute_difference_in_changes_between_members_as_percent_of_their_mean_size": 86.3}, "CCSD(T) against ωB97M-V": {"on_each_member's_sign": {"agree": 3, "disagree": 0}, "on_each_pair's_order": {"agree": 2, "disagree": 0, "too_close_to_tell": 1}, "mean_difference": 0.0967, "mean_absolute_difference_as_percent_of_the_mean_size": 1.1, "mean_absolute_difference_in_changes_between_members_as_percent_of_their_mean_size": 16.7}}}, {"quantity": "the peak of the total cross section for ionisation by electrons, in Å²", "methods_and_checks": ["The binary-encounter-Bethe (BEB) model, on PySCF's Hartree–Fock orbitals with its threshold moved to DFT's ionisation energy, or on G₀W₀'s levels from ωB97X-D3(BJ). Both have core potentials beyond Ne. On 13 measured peak cross sections of main-group molecules (etchants, CO2 and halides of Si, Ga, Ge and Sn), BEB on Hartree–Fock's levels is off by a mean of 1.54 Å² (20.6%), and it misses the limits that were set beforehand (20% in values, 50% in their differences, and 85% of those with the right sign). On those 13, BEB on G₀W₀'s levels is off by 22.7%, and misses the limits too. On 7 more (alcohols, oxides of nitrogen and C2H2), which are too few to judge, the two are off by 12.5% and 20.6%, or 16.1% and 19.5% with a rough value for SiMe4."], "members": [{"member": "SiMe4", "BEB on Hartree–Fock's levels": 15.5, "BEB on G₀W₀'s levels": 16.5}, {"member": "SiMe3(OEt)", "BEB on Hartree–Fock's levels": 18.4, "BEB on G₀W₀'s levels": 20.5}, {"member": "SiMe2(OEt)2", "BEB on Hartree–Fock's levels": 21.8, "BEB on G₀W₀'s levels": 24.6}, {"member": "SiMe(OEt)3", "BEB on Hartree–Fock's levels": 25.2, "BEB on G₀W₀'s levels": 28.8}, {"member": "Si(OEt)4", "BEB on Hartree–Fock's levels": 29.2, "BEB on G₀W₀'s levels": 33.1}], "agreement": {"BEB on G₀W₀'s levels against BEB on Hartree–Fock's levels": {"on_each_member's_sign": {"agree": 5, "disagree": 0}, "on_each_pair's_order": {"agree": 10, "disagree": 0}, "mean_difference": 2.68, "mean_absolute_difference_as_percent_of_the_mean_size": 12.2, "mean_absolute_difference_in_changes_between_members_as_percent_of_their_mean_size": 21.3}}}, {"quantity": "the mean static electronic polarisability, in Å³", "methods_and_checks": ["ωB97M-V without its VV10 term, in PySCF, with all electrons in x2c-TZVPPall and diffuse functions. The polarisability is the electronic part alone, from the dipole in small static fields. The check that follows covers only the members that are marked as within it. On 16 measured polarisabilities (of hydrides, halides, three metallocenes and OsO4), ωB97M-V is off by a mean of 0.31 Å³ (3.6%), which passes the limit of 6% that was set beforehand, as do its trends."], "members": [{"member": "SiMe4", "ωB97M-V": 11.6}, {"member": "SiMe3(OEt)", "ωB97M-V": 13.9}, {"member": "SiMe2(OEt)2", "ωB97M-V": 15.9}, {"member": "SiMe(OEt)3", "ωB97M-V": 18.1}, {"member": "Si(OEt)4", "ωB97M-V": 20.2}]}]}